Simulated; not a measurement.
{"formula": "YSi3N5", "space_group": "P2_12_12_1", "property": "point defect", "of": {"defect": "O on N's site", "site": ["N", "4a", 0.183, 0.7045, 0.6994]}, "method": {"name": "HSE06 supercell at one k-point, with the atoms held where r²SCAN left them after a search in PBEsol, and corrected for its size", "program": "VASP 6.6.1, with our DFT code for the band gap and the permittivities, and pydefect 0.10.1 for the correction"}, "notes": ["Only the nearest neighbours are listed, so longer bonds may be left out.", "The remaining notes are on the crystal's structure and ground state.", "The gap in r²SCAN is typically 20 to 30% too narrow, by our tests."], "caution": "Some of these results are doubtful; see the notes after them.", "values": {"host_band_gap_eV": 5.14, "stable_charges": [1, -1], "transition_levels": [{"charges": "+1/-1", "above_valence_band_eV": 4.02, "below_conduction_band_eV": 1.13}]}, "structure": {"cell": {"a": 4.715, "b": 7.74, "c": 11.158}, "sites": [["Y", "4a", 0.0034, 0.0536, 0.3201], ["Si", "4a", 0.0039, 0.7914, 0.5824], ["Si", "4a", 0.0318, 0.6626, 0.8354], ["Si", "4a", 0.0412, 0.9634, 0.0399], ["N", "4a", 0.0782, 0.8431, 0.9163], ["N", "4a", 0.1812, 0.8819, 0.1693], ["N", "4a", 0.183, 0.7045, 0.6994], ["N", "4a", 0.2048, 0.4782, 0.9002], ["N", "4a", 0.2275, 0.1452, 0.9839]], "relaxed_in": "r²SCAN", "starting_structure": "a guess, made by putting other elements into another crystal's structure, and relaxing or resizing it with learned potentials"}, "ground_state": {"method": "r²SCAN", "program": "our DFT code", "energy_above_hull_meV_per_atom": 31, "magnetic_order": "none"}, "notes_on_the_results": {"notes": ["Charges from +1 to −1 were calculated, in a supercell of 72 atoms whose images lie 9.1 Å apart. There, at one mean-value k-point, away from Γ, VASP relaxed 13 defect structures with PBEsol, and then, with r²SCAN, the best at each charge that the defect held. A relaxation stops, often at its first step in the second functional, once it is predicted to gain under 4 meV more in the first or 8 meV in the second, and that gain is counted. One that runs out of steps may have up to 50 meV left. The size correction (after Kumagai and Oba) uses a static permittivity of 12.4 to 17.3 by axis. Of three sites it is on the one that is lowest at a charge of +1, by 0.15 and 0.93 eV in PBEsol. Its other charges were started only there, and on another site its levels may differ. Of the five sites that N has, only three were calculated.", "VASP then ran HSE06 on four of the defect's structures and on the perfect cell, with the atoms held. Those are the states that were stable in r²SCAN or might become so, and the hybrid hasn't tested any other charge. The valence-band top is the perfect cell's highest level, moved by r²SCAN's step from its k-point to the true top, and the gap of 5.1 eV is HSE06's by our DFT code.", "As the Fermi level rises through the gap, the defect's charge goes from +1 to −1. (+1/−1) lies 4.02 eV above the valence-band top and 1.13 eV below the conduction-band bottom. It takes more than one electron at once (negative U), and there the charge 0 lies 0.47 eV higher.", "Counting from the valence-band top, the study from r²SCAN's energies, in the same gap, has (+1/−1) at 4.06 eV.", "At a charge of +1, it has 2 Si at 1.69 Å and 1 Y at 2.71 Å, where N had 2 Si at 1.70 Å and 1 Y at 2.51 Å. At a charge of −1, it has 2 Si at 1.66 to 1.99 Å and 1 Y at 2.32 Å, where N had 2 Si at 1.70 Å and 1 Y at 2.51 Å, and lies 0.4 Å off the site, and one N atom has moved 0.9 Å away from the defect's site.", "HSE06 often makes so wide a gap too narrow, by a few tenths of an eV or, in the widest, by over 2 eV, so levels may lie further from one edge or both than is given, and one just inside the true gap may be missed."], "on_the_method": {"known_error": "Twenty donors' levels were 0.13 eV from measured ones on average, but the eight deeper than 0.1 eV were 0.3 off and the worst 1.2."}}, "run_times": {"this_property": ["Our DFT code, r²SCAN single point (36 atoms, 30 k-points): 22 s on 4 vCPUs (AMD EPYC).", "Our DFT code, HSE06 single point with band energies (36 atoms, 18 k-points, bands at 6 k-points): 3.4 min on 16 vCPUs (AMD EPYC).", "Our DFT code, r²SCAN single point with band energies (36 atoms, 72 k-points, bands at 4 k-points): 16 s on 16 vCPUs (AMD EPYC).", "Our DFT code, r²SCAN DFPT Γ-point phonons, permittivity and Born charges with their ground state (36 atoms, 30 k-points, further k-points of its own for the field's response): 2.4 min on 16 vCPUs (AMD EPYC).", "pydefect, finite-size charge corrections, 20 runs: 2 to 4 s each on 4 vCPUs, summing to 48 s.", "Its runs, timed or not, include those on the perfect crystal, and the semilocal search for the defect's structures."]}}